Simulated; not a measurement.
{"formula": "InP", "crystal": "InP", "space_group": "F-43m", "property": "how much a point defect lowers the lattice thermal conductivity", "of": {"defect": "Se on P's site", "site": "4c (0.25, 0.25, 0.25)", "charge": 1, "unpaired_electrons": 0, "guest's_distance_from_that_site_in_r²SCAN_Å": 0.0, "masses_amu": {"Se": 79.0, "P": 31.0}, "1e20_per_cm3_as_percent_of_the_atoms": 0.26}, "series": ["Defects on P's site in InP, at a charge of +1, as scatterers of heat", "Se on P's site in InP, at each charge, as a scatterer of heat", "Se on P's site in different crystals, at a charge of +1, as a scatterer of heat"], "method": {"programs": "VASP 6.6.1 for the forces, phono3py 4.13 for three-phonon scattering and the Boltzmann equation, FourPhonon 1.3 for four-phonon scattering, and our own scripts for the sum over the three lowest branches, isotope scattering (by Tamura's formula), relaxations, force constants and T-matrix", "steps": ["The defect's spin and starting structure were taken from a separate search of ours in VASP, among several structures. By that search's energies in r²SCAN+rVV10, set against HSE06's band edges, this is its stable charge for Fermi levels from 0 to 1.41 eV above the valence-band top, in a gap of 1.42 eV.", "It was relaxed in r²SCAN in supercells of 64 and 216 sites, and from r²SCAN's structure in HSE06 and in PBEsol in 64, each at that method's own lattice constants, in a uniform background charge. Since one k-point can distort a defect in the small supercell, r²SCAN relaxed it there with 4 symmetric ones, and the force that one alone then leaves was taken out of the other two methods' relaxations. Its distances and stretching constants are given for the large supercell in r²SCAN, and for the small one in the other two.", "In each of those, force constants were calculated for the guest and its first neighbours, and for any far-moved or spin-bearing atoms and their neighbours, by moves of ±0.02 Å, with symmetry used for equivalent atoms. In r²SCAN's small supercell that was done for the nearest 17 atoms, out to about the second neighbours, and every method takes the outer ones' part from there. HSE06 and PBEsol take the change from the small supercell to the large one from r²SCAN. Further out, to about 12 Å, the change in the force constants comes from the defect's strain and the pure crystal's third-order constants.", "Each phonon's rate of scattering is the T-matrix's, which holds to all orders for one defect in an endless crystal (after Mingo and others, 2010). It's averaged over the defect's orientations, multiplied by the concentration, and added to the phonon's other rates. A rate that is given for a frequency is a weighted mean over the phonons within about 12% of it, each scaled to it as the fourth power (or within about 20% and as the square, for the pure crystal's). So near a sharp resonance it can be far from the rate at that very frequency. Mass and bonds interfere, so their separate parts don't add up to the whole. A resonance here is a frequency at which one scattering channel's phase shift rises through an odd multiple of π/2, where that channel scatters as strongly as it can. It may be sharp or very broad, and is counted only if the shift goes on by at least 0.1π before it falls back. The shifts are found with the crystal's spectrum smoothed over about 0.2% of its highest frequency, so a resonance that needs a sharper feature of that spectrum, such as a flat band's edge, isn't counted. In 200 tests on coarser grids of frequencies and wavevectors, 96% gave the same result within 3%. In the others the lowest resonance moved by up to 60%, or was found on only one grid.", "The pure crystal was relaxed in each method, at 0 K and with no thermal expansion. HSE06's was relaxed in r²SCAN with the hybrid's change in the forces and stress added, as found in a supercell of 64 atoms.", "Its harmonic force constants come from moving each atom by ±0.02 Å, in r²SCAN in a supercell of 216 atoms. HSE06's and PBEsol's are those, plus the method's own difference from r²SCAN in 64 atoms. Each supercell has one k-point, away from Γ, and a cutoff of 420 eV. The host's In has its d shell in the PAW core. The dipoles' long-range part has VASP's Born charges in PBEsol, and the electronic permittivity in r²SCAN from our DFT code. It's multiplied by 1.01 in HSE06 and 0.87 in PBEsol, as fitted to their distant force constants.", "Its third- and fourth-order constants were fitted to the forces in small, randomly shaken supercells, in r²SCAN and in PBEsol. HSE06 has no fit of its own. It takes r²SCAN's, with the third order multiplied by 1.04, the ratio of the two methods' cubic forces in one shaken supercell.", "The conductivity is the lattice's alone, with three-phonon, four-phonon and natural isotope scattering, and is a mean over directions unless one is named. Relaxation times were summed over a mesh of 29,791 wavevectors, except in the three lowest branches, which our own script summed over 6,000 distinct ones that crowd towards Γ. There the three- and four-phonon rates are interpolated, with the three-phonon ones near Γ calculated on meshes two and four times as fine. For longer waves than were calculated, both are taken to fall as the square of the frequency. What the full solution of the Boltzmann equation adds to the relaxation times' result was taken from a mesh of 9,261 wavevectors, and the tunnelling between branches was added."], "known_error": "This method missed our pass mark against measurements at 300 K. For 11 impurities that give few free carriers, r²SCAN's added thermal resistivity is typically off by a factor of 1.6, either way, where the mark was 1.5. The worst three are off by 2.5 to 3, and the conductivity itself typically by 22%. Of 21 pairs of their samples that differ clearly, 15 are in the right order. A twelfth impurity gave no result. It's much worse for dopants that give free carriers. For five in Si, 3C-SiC and GaN, the measured added resistivity is typically four times r²SCAN's, and can be far more, probably because the carriers' own scattering is left out. So these values aren't those of a crystal with that many free carriers. The change in the force constants is cut off beyond the nearest atoms, in every method alike. Against r²SCAN's own forces for a frozen sound wave, on ten dopants, that put the bonds' part of the scattering off by about 10% in the middle of the acoustic band, and by a typical factor of 1.5 (2.7 at worst) at the lowest frequencies tested, either way. Against published calculations of 12 defects, r²SCAN's added resistivity is within 40% for nine. For three shallow dopants it's about two to four times smaller than theirs, which we haven't explained."}, "results": {"r²SCAN": {"mean_conductivity_at_300_K_without_free_carriers_W_per_m_K": {"pure": 63.4, "1e17 per cm³": 63.3, "1e18 per cm³": 62.3, "1e19 per cm³": 55.0, "1e20 per cm³": 34.6, "1e21 per cm³": 16.2}, "defects_per_cm3_that_lower_it_by": {"a tenth": 6.8e+18, "half": 1.3e+20}, "with_1e20_defects_per_cm3": {"fall_at_300_K_percent": 45, "added_thermal_resistivity_at_300_K_m_K_per_kW": 13, "conductivity_at_300_K_with_part_of_the_scattering_W_per_m_K": {"the change of mass alone": 46.6, "the change of the bonds alone": 41.4}, "other_conductivities_W_per_m_K": {"at 200 K": {"pure": 114, "with_defects": 50.3}, "at 400 K": {"pure": 41.8, "with_defects": 26.4}, "at 600 K": {"pure": 23.1, "with_defects": 17.3}, "with boundaries that limit free paths to 20 nm, at 300 K": {"pure": 5.05, "with_defects": 4.37}, "with boundaries that limit free paths to 100 nm, at 300 K": {"pure": 14.2, "with_defects": 10.5}, "with boundaries that limit free paths to 1000 nm, at 300 K": {"pure": 36.9, "with_defects": 21.7}}, "below_which_half_of_the_heat_is_carried_by_relaxation_times_at_300_K": {"frequency_THz": {"pure": 1.5}, "free_path_nm": {"pure": 620}}, "mean_scattering_rates_of_phonons_at_300_K_per_ns": {"0.5 THz": {"by_the_defects": 0.015, "by_their_mass_alone": 0.0092, "by_their_bonds_alone": 0.0057, "in_the_pure_crystal": 1.2}, "1 THz": {"by_the_defects": 0.48, "by_their_mass_alone": 0.21, "by_their_bonds_alone": 0.19, "in_the_pure_crystal": 5.0}, "1.5 THz": {"by_the_defects": 12, "by_their_mass_alone": 2.6, "by_their_bonds_alone": 4.8, "in_the_pure_crystal": 5.9}, "2 THz": {"by_the_defects": 25, "by_their_mass_alone": 7.0, "by_their_bonds_alone": 18, "in_the_pure_crystal": 20}}}, "lowest_resonance": "none up to 3.2 THz, below which over 90% of the pure crystal's heat is carried", "the_guest's_neighbours": [{"to": "4 In", "distance_Å": 2.74, "stretching_constant_eV_per_Å2": 3.0}], "P's_neighbours_in_the_pure_crystal": [{"to": "4 In", "distance_Å": 2.58, "stretching_constant_eV_per_Å2": 5.6}], "principal_stiffnesses_against_moving_that_atom_alone_eV_per_Å2": {"Se": [6.8, 6.8, 6.8], "P in the pure crystal": [10.5, 10.5, 10.5]}}, "HSE06": {"mean_conductivity_at_300_K_without_free_carriers_W_per_m_K": {"pure": 70.2, "1e17 per cm³": 70.0, "1e18 per cm³": 68.9, "1e19 per cm³": 60.9, "1e20 per cm³": 38.0, "1e21 per cm³": 17.4}, "defects_per_cm3_that_lower_it_by": {"a tenth": 7e+18, "half": 1.3e+20}, "with_1e20_defects_per_cm3": {"fall_at_300_K_percent": 46, "added_thermal_resistivity_at_300_K_m_K_per_kW": 12, "conductivity_at_300_K_with_part_of_the_scattering_W_per_m_K": {"the change of mass alone": 51.6, "the change of the bonds alone": 45.5}, "other_conductivities_W_per_m_K": {"at 200 K": {"pure": 124, "with_defects": 54.8}, "at 400 K": {"pure": 46.4, "with_defects": 29.0}, "at 600 K": {"pure": 26.5, "with_defects": 19.4}, "with boundaries that limit free paths to 20 nm, at 300 K": {"pure": 5.17, "with_defects": 4.45}, "with boundaries that limit free paths to 100 nm, at 300 K": {"pure": 14.8, "with_defects": 10.9}, "with boundaries that limit free paths to 1000 nm, at 300 K": {"pure": 39.8, "with_defects": 23.3}}, "below_which_half_of_the_heat_is_carried_by_relaxation_times_at_300_K": {"frequency_THz": {"pure": 1.6}, "free_path_nm": {"pure": 690}}, "mean_scattering_rates_of_phonons_at_300_K_per_ns": {"0.5 THz": {"by_the_defects": 0.013, "by_their_mass_alone": 0.0081, "by_their_bonds_alone": 0.0047, "in_the_pure_crystal": 1.1}, "1 THz": {"by_the_defects": 0.38, "by_their_mass_alone": 0.18, "by_their_bonds_alone": 0.15, "in_the_pure_crystal": 4.9}, "1.5 THz": {"by_the_defects": 8.3, "by_their_mass_alone": 1.9, "by_their_bonds_alone": 3.5, "in_the_pure_crystal": 4.6}, "2 THz": {"by_the_defects": 27, "by_their_mass_alone": 7.2, "by_their_bonds_alone": 18, "in_the_pure_crystal": 17}}}, "lowest_resonance": "none up to 3.5 THz, below which over 90% of the pure crystal's heat is carried", "the_guest's_neighbours": [{"to": "4 In", "distance_Å": 2.73, "stretching_constant_eV_per_Å2": 3.0}], "P's_neighbours_in_the_pure_crystal": [{"to": "4 In", "distance_Å": 2.56, "stretching_constant_eV_per_Å2": 5.8}], "principal_stiffnesses_against_moving_that_atom_alone_eV_per_Å2": {"Se": [7.0, 7.0, 7.0], "P in the pure crystal": [10.9, 10.9, 10.9]}}, "PBEsol": {"mean_conductivity_at_300_K_without_free_carriers_W_per_m_K": {"pure": 52.4, "1e17 per cm³": 52.4, "1e18 per cm³": 51.6, "1e19 per cm³": 46.0, "1e20 per cm³": 30.2, "1e21 per cm³": 15.0}, "defects_per_cm3_that_lower_it_by": {"a tenth": 7.6e+18, "half": 1.7e+20}, "with_1e20_defects_per_cm3": {"fall_at_300_K_percent": 42, "added_thermal_resistivity_at_300_K_m_K_per_kW": 14, "conductivity_at_300_K_with_part_of_the_scattering_W_per_m_K": {"the change of mass alone": 39.4, "the change of the bonds alone": 36.0}, "other_conductivities_W_per_m_K": {"at 200 K": {"pure": 97.6, "with_defects": 45.1}, "at 400 K": {"pure": 34.2, "with_defects": 22.7}, "at 600 K": {"pure": 18.5, "with_defects": 14.4}, "with boundaries that limit free paths to 20 nm, at 300 K": {"pure": 4.65, "with_defects": 4.06}, "with boundaries that limit free paths to 100 nm, at 300 K": {"pure": 12.4, "with_defects": 9.41}, "with boundaries that limit free paths to 1000 nm, at 300 K": {"pure": 30.6, "with_defects": 18.9}}, "below_which_half_of_the_heat_is_carried_by_relaxation_times_at_300_K": {"frequency_THz": {"pure": 1.4}, "free_path_nm": {"pure": 630}}, "mean_scattering_rates_of_phonons_at_300_K_per_ns": {"0.5 THz": {"by_the_defects": 0.018, "by_their_mass_alone": 0.011, "by_their_bonds_alone": 0.0068, "in_the_pure_crystal": 1.5}, "1 THz": {"by_the_defects": 0.67, "by_their_mass_alone": 0.27, "by_their_bonds_alone": 0.26, "in_the_pure_crystal": 4.5}, "1.5 THz": {"by_the_defects": 17, "by_their_mass_alone": 4.2, "by_their_bonds_alone": 6.7, "in_the_pure_crystal": 9.6}, "2 THz": {"by_the_defects": 19, "by_their_mass_alone": 5.4, "by_their_bonds_alone": 16, "in_the_pure_crystal": 27}}}, "lowest_resonance": "none up to 2.9 THz, below which over 90% of the pure crystal's heat is carried", "the_guest's_neighbours": [{"to": "4 In", "distance_Å": 2.73, "stretching_constant_eV_per_Å2": 3.2}], "P's_neighbours_in_the_pure_crystal": [{"to": "4 In", "distance_Å": 2.57, "stretching_constant_eV_per_Å2": 5.6}], "principal_stiffnesses_against_moving_that_atom_alone_eV_per_Å2": {"Se": [6.7, 6.7, 6.7], "P in the pure crystal": [10.2, 10.2, 10.2]}}}, "agreement": "At 300 K, 1e20 of these defects per cm³ lower the mean conductivity by 45% in r²SCAN, 46% in HSE06 and 42% in PBEsol. So the methods agree closely on the added resistivity, whose largest value is 1.16 times the smallest. Beside that of the P that it replaces, the guest's mean stiffness is 35% lower in r²SCAN, 36% lower in HSE06 and 35% lower in PBEsol. In r²SCAN and PBEsol the changes of mass and of the bonds scatter about equally; in HSE06 the change of the bonds alone scatters more than that of mass. None of them has a resonance in the range that was searched.", "structure": {"host": {"cell_in_Å": {"r²SCAN": {"a": 5.947}, "HSE06": {"a": 5.922}, "PBEsol": {"a": 5.932}}, "sites_in_r²SCAN": [["In", "4a", 0.0, 0.0, 0.0], ["P", "4c", 0.25, 0.25, 0.25]], "starting_structure": "a measured one from the Crystallography Open Database"}, "the_guest's_place_in_r²SCAN_as_fractions_of_the_cell": [0.25, 0.25, 0.25], "nearby_atoms_in_r²SCAN_in_Å_from_the_guest_with_x_along_a_and_y_in_the_plane_of_a_and_b": [["Se", 0.0, 0.0, 0.0], ["In", -1.58, -1.58, -1.58], ["In", 1.58, 1.58, -1.58], ["In", 1.58, -1.58, 1.58], ["In", -1.58, 1.58, 1.58], ["P", 2.99, 2.99, 0.02], ["P", -2.99, 0.02, -2.99], ["P", -0.02, 2.99, -2.99], ["P", 2.99, 0.02, 2.99], ["P", 2.99, -2.99, -0.02], ["P", 0.02, -2.99, -2.99], ["P", 2.99, -0.02, -2.99], ["P", -2.99, 2.99, -0.02], ["P", 0.02, 2.99, 2.99], ["P", -2.99, -2.99, 0.02], ["P", -0.02, -2.99, 2.99], ["P", -2.99, -0.02, 2.99]]}, "notes": {"on all the methods": ["These values are for this defect alone, spread at random, with no clusters or precipitates. The higher concentrations may be far more than the crystal can dissolve.", "A charged defect comes with free carriers or with other defects that balance its charge, and their own scattering is left out, as is any heat that carriers conduct. For a shallow dopant, the free carriers can scatter more than the dopant does.", "The charge's pull on the ions is included only within the supercell. In 16 tests in r²SCAN, carrying it on to 11 Å by Coulomb's law typically raised the added resistivity by about 10% (from −4 to +21%), so it's probably a little low here, unless other charges screen that pull. The rates at the lowest frequencies typically rose by half, and at most nearly threefold, while some others fell. In 56 more tests it moved the lowest resonance by over 10% in about a tenth, and at most by a factor of two.", "Spin–orbit coupling is left out.", "In r²SCAN, the added resistivity at 1e20 per cm³ changes by 1.5% without the finest mesh of wavevectors, by relaxation times, and by 1.6% if the second neighbours' own force constants come from the strain alone.", "The pure crystal's own force constants and scattering rates were calculated once beforehand, in 161 core-hours, which the runs below leave out.", "VASP prints its BRMIX warning once in a charged cell's first, rough run, since that starts from neutral atoms' density. That one is harmless."]}, "run_times": ["r²SCAN relaxation in VASP, 2 runs (64 to 216 atoms): 324 to 587 s each on 32 vCPUs (AMD EPYC, Intel Xeon).", "r²SCAN relaxation in VASP (64 atoms): 76 s on 16 vCPUs (AMD EPYC).", "r²SCAN force constants in VASP (64 atoms): 462 s on 16 vCPUs (AMD EPYC).", "the change in the force constants, and the supercell's stability, 4 runs: 1 to 2 s each on 4 vCPUs (AMD EPYC).", "r²SCAN force constants in VASP, 2 runs (216 atoms): 1,373 to 2,247 s each on 32 vCPUs (AMD EPYC).", "the T-matrix, and the Boltzmann equation in phono3py, 3 runs: 262 to 507 s each on 16 vCPUs (AMD EPYC, Intel Xeon).", "the scattering's phase shifts, for any resonances, 3 runs: 95 to 101 s each on 16 vCPUs (AMD EPYC).", "HSE06 relaxation in VASP (64 atoms): 337 s on 16 vCPUs (AMD EPYC).", "HSE06 force constants in VASP (64 atoms): 1,415 s on 16 vCPUs (Intel Xeon).", "PBEsol relaxation in VASP (64 atoms): 75 s on 16 vCPUs (AMD EPYC).", "PBEsol force constants in VASP (64 atoms): 214 s on 16 vCPUs (AMD EPYC)."]}